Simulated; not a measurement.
{"formula": "C32H26CoF6N4O6", "space_group": "P-1", "property": "relaxed structure and formation energy", "method": {"name": "r²SCAN+rVV10", "program": "dft", "known_error": "On molecular and organic crystals with hydrogen in our tests, none with a Hubbard U, it put 14 formation energies 0.1 eV per atom below their measured enthalpies, and made volumes 5% too small, on average. Its competing phases and elements may have used any of our builds. Put on one zero, their energies agreed within 0.13 meV per atom in nine of ten, but about one magnetic run in fifty ended in another state."}, "notes": ["The hull is built from a list of measured and predicted phases of these elements, in the same method. Most of those were relaxed by a learned potential and then loosely by DFT, which in a few left the potential's cell as it was.", "In our tests the cohesive energies of 22 transition metals missed by 0.4 eV per atom on average, and a compound carries its elements' errors in proportion.", "The formation energy leaves out zero-point energy, which matters with so much hydrogen.", "An organic compound can lie far above the hull and still keep, since its bonds change only over high barriers.", "The groups are judged by their atoms' distances, and leave out bonds to metals.", "A label such as N1 counts that element's sites, in the structure's order.", "Our list of phases has no other structure of this formula, so none was compared.", "Without a U, the gap in r²SCAN+rVV10 of a compound with moments on an open d shell can be several times too narrow.", "r²SCAN+rVV10 can choose the wrong magnetic order, or give one to a crystal that really has none."], "caution": "Some of these results are doubtful; see the notes after them.", "structure": {"cell": {"a": 5.434, "b": 11.287, "c": 12.338, "alpha": 96.41, "beta": 86.21, "gamma": 75}, "sites": [["N", "2i", 0.0475, 0.1721, 0.9634], ["N", "2i", 0.2125, 0.3303, 0.9533], ["H", "2i", -0.1831, 0.3343, 0.5573], ["H", "2i", 0.2176, 0.7819, 0.1573], ["H", "2i", -0.0115, 0.4127, 0.8294], ["H", "2i", 0.1833, 0.9398, 0.4237], ["H", "2i", 0.2749, 0.5038, 0.8328], ["H", "2i", 0.2824, 0.8663, 0.5886], ["H", "2i", 0.108, 0.2069, 0.6705], ["H", "2i", 0.22, 0.9285, 0.8153], ["H", "2i", 0.3424, 0.1969, 0.0626], ["H", "2i", 0.5156, 0.6544, 0.8741], ["H", "2i", 0.4438, 0.9572, 0.8832], ["H", "2i", 0.5746, 0.7428, 0.7024], ["H", "2i", 0.3952, 0.1045, 0.7653], ["Co", "1a", 0, 0, 0], ["C", "2i", -0.0676, 0.2411, 0.8864], ["C", "2i", -0.0677, 0.3799, 0.3501], ["C", "2i", 0.033, 0.3386, 0.8784], ["C", "2i", 0.2016, 0.9902, 0.2222], ["C", "2i", 0.0144, 0.2903, 0.526], ["C", "2i", 0.2138, 0.2282, 1.0027], ["C", "2i", 0.1042, 0.3051, 0.4213], ["C", "2i", 0.3717, 0.502, 0.9065], ["C", "2i", 0.3777, 0.9043, 0.3841], ["C", "2i", 0.179, 0.2195, 0.5897], ["C", "2i", 0.417, 0.9263, 0.2806], ["C", "2i", 0.359, 0.4152, 0.977], ["C", "2i", 0.4786, 0.8213, 0.5557], ["C", "2i", 0.511, 0.5869, 0.9294], ["C", "2i", 0.5636, 0.8354, 0.4494], ["C", "2i", 0.3567, 0.2478, 0.3798], ["O", "2i", 0.0204, 0.975, 0.73], ["O", "2i", 0.2579, 1.0007, 0.1214], ["O", "2i", 0.3127, 0.9114, 0.8823], ["F", "2i", -0.1338, 0.3087, 0.2671], ["F", "2i", 0.2863, 0.5475, 0.5958], ["F", "2i", 0.0498, 0.4554, 0.3003]], "relaxed_in": "r²SCAN+rVV10", "before_relaxation": {"source": "a measured one from the Crystallography Open Database", "space_group": "P-1", "cell": {"a": 5.488, "b": 11.65, "c": 13.153, "alpha": 84.98, "beta": 84.37, "gamma": 80.6}, "sites": [["N", "2i", 0.0807, 0.1693, 0.9461], ["N", "2i", 0.2464, 0.3303, 0.9396], ["H", "2i", 0.0187, 0.3304, 0.5187], ["H", "2i", 0.0694, 0.783, 0.1913], ["H", "2i", 0.116, 0.3945, 0.8005], ["H", "2i", 0.1495, 0.9493, 0.4113], ["H", "2i", 0.171, 0.5543, 0.899], ["H", "2i", 0.2381, 0.8888, 0.5833], ["H", "2i", 0.2466, 0.2123, 0.6385], ["H", "2i", 0.2512, 0.9349, 0.847], ["H", "2i", 0.2751, 0.2049, 0.0563], ["H", "2i", 0.3796, 0.6954, 0.9494], ["H", "2i", 0.43, 0.9599, 0.9006], ["H", "2i", 0.469, 0.7748, 0.7019], ["H", "2i", 0.4892, 0.0981, 0.7433], ["Co", "1a", 0, 0, 0], ["C", "2i", 0.0247, 0.2366, 0.8577], ["C", "2i", 0.1182, 0.3682, 0.3195], ["C", "2i", 0.126, 0.3351, 0.8527], ["C", "2i", 0.1655, 0.9916, 0.2159], ["C", "2i", 0.1697, 0.2862, 0.4982], ["C", "2i", 0.2127, 0.2292, 0.9934], ["C", "2i", 0.258, 0.2893, 0.3971], ["C", "2i", 0.3031, 0.5329, 0.9396], ["C", "2i", 0.3041, 0.9139, 0.3847], ["C", "2i", 0.3083, 0.2164, 0.5701], ["C", "2i", 0.3528, 0.93, 0.2852], ["C", "2i", 0.3768, 0.4164, 0.9703], ["C", "2i", 0.387, 0.8439, 0.5616], ["C", "2i", 0.4275, 0.6171, 0.9696], ["C", "2i", 0.4652, 0.8466, 0.4588], ["C", "2i", 0.4745, 0.2243, 0.3672], ["O", "2i", 0.0455, 0.9711, 0.7472], ["O", "2i", 0.2358, 0.9959, 0.1205], ["O", "2i", 0.3072, 0.9231, 0.9057], ["F", "2i", 0.0885, 0.319, 0.2398], ["F", "2i", 0.097, 0.5816, 0.6482], ["F", "2i", 0.2298, 0.4528, 0.2838]]}}, "values": {"formation_energy_eV_per_atom": -0.378, "energy_above_hull_meV_per_atom": 266, "cohesive_energy_eV_per_atom": 5.1, "band_gap_eV": 1.34, "gap_is_direct": true, "least_direct_gap_eV": 1.34, "density_g_per_cm3": 1.69, "volume_Å3_per_atom": 9.64, "magnetic_order": "ferromagnetic", "kind_of_order_is_decided_in_this_method": false, "net_moment_μB_per_formula_unit": 3.0, "covalent_groups_of_non_metals_per_formula_unit": {"C12H10N4": 1, "C10H6F3O2": 2, "H2O": 2}, "dimensions_of_bonding": 1, "is_polar": false, "nearest_neighbours_Å": {"H–O": 0.98, "H–C": 1.07, "C–O": 1.25, "N–C": 1.32, "C–C": 1.34, "C–F": 1.34, "Co–O": 2.11}, "neighbours": {"N1": "2 C at 1.32 and 1.38 Å (106° apart) and 1 Co at 2.12 Å", "N2": "3 C (1 at 1.36, 1 at 1.38 and 1 at 1.41 Å)", "H1, H2, H3, H4, H5, H6, H7, H9, H10, H12 and H13": "1 C at 1.07 to 1.09 Å", "H8": "1 O at 1.01 Å, facing 1 O at 1.59 Å (O–H···O 166°)", "H11": "1 O at 0.98 Å, facing 1 O at 1.80 Å (O–H···O 164°)", "Co": "4 O (2 at 2.11 and 2 at 2.12 Å) and 2 N at 2.12 Å [CoO₄N₂ octahedron]", "C1 and C3": "1 H at 1.07 to 1.08 Å, 1 C at 1.36 Å and 1 N at 1.38 Å (C–C–N 106 to 110°)", "C2": "3 F (1 at 1.34 and 2 at 1.36 Å) and 1 C at 1.49 Å", "C4": "2 O at 1.25 and 1.29 Å (124° apart) and 1 C at 1.48 Å", "C5, C8, C9, C10, C11, C13, C14 and C16": "1 H at 1.08 to 1.09 Å and 2 C at 1.34 to 1.48 Å (C–C–C 120 to 128°)", "C6": "1 H at 1.08 Å and 2 N at 1.32 and 1.36 Å (N–C–N 111°)", "C7 and C15": "3 C at 1.39 to 1.49 Å", "C12": "2 C at 1.39 Å and 1 N at 1.41 Å", "O1": "1 C at 1.25 Å", "O2": "1 C at 1.29 Å and 1 Co at 2.12 Å (C–O–Co 123°)", "O3": "2 H at 0.98 and 1.01 Å (107° apart) and 1 Co at 2.11 Å", "F1, F2 and F3": "1 C at 1.34 to 1.36 Å"}, "lowest_mixture_of_other_formulas": [{"formula": "C", "share_of_atoms": 0.42}, {"formula": "NH4F", "space_group": "P-43m", "share_of_atoms": 0.24, "formation_energy_eV_per_atom": -0.962, "structure_is_from": "our own calculations"}, {"formula": "CoF2·4H2O", "space_group": "Pca2_1", "share_of_atoms": 0.2, "formation_energy_eV_per_atom": -1.322, "structure_is_by_analogy": true}, {"formula": "NH4HCO3", "space_group": "Pccn", "share_of_atoms": 0.067, "formation_energy_eV_per_atom": -0.965, "structure_is_from": "the Materials Project"}, {"formula": "NH4HF2", "space_group": "Pmna", "share_of_atoms": 0.053, "formation_energy_eV_per_atom": -1.183, "structure_is_from": "the Materials Project"}, {"formula": "H2O", "space_group": "R-3", "share_of_atoms": 0.02, "formation_energy_eV_per_atom": -1.067, "structure_is_from": "the Materials Project"}], "energy_above_that_mixture_meV_per_atom": 266}, "measured": ["The calculation began from the structure of COD 8105235 (Wang and Ma, Zeitschrift für Kristallographie - New Crystal Structures, 2020, doi:10.1515/ncrs-2019-0852)."], "notes_on_the_results": {"notes": ["DFT reaches this structure both by itself and after a learned potential has taken the relaxation's first steps. No distortion of lower symmetry was looked for, except any that an order of spins or orbitals brings, so the crystal may be unstable against one.", "The lowest orders that were compared lie within 1 meV per magnetic atom of each other, so in this method the crystal would order only below about 10 K, if at all, unless other pairs of spins couple more strongly.", "The crystal's relaxation moved far from the starting structure.", "Its volume ends 12% smaller and its cell's c ends 6% shorter than in the measured structure from which it began. The calculation leaves out thermal and zero-point expansion.", "The strongest bonds, judged by their lengths, form chains, and the shortest contact between those is H–O at 1.80 Å. Between atoms other than H it is O–O at 2.76 Å.", "The formation energy is relative to N₂ molecules, H₂ molecules, ferromagnetic fcc Co (lower in r²SCAN+rVV10 than its usual form), graphite, O₂ molecules and F₂ molecules.", "The NH₄F in the mixture lies 11 meV per atom below a measured form, which is in space group P6_3mc (COD 2107259).", "The magnetic order is undecided, since the lowest states are too close to rank with confidence.", "The gap depends on the order: in r²SCAN+rVV10 and on the same k-points, another state, with opposed spins and no net moment, has a gap that is 0.06 eV wider.", "The band gap is direct, at Γ. Both edges of the gap belong to the minority spin."]}, "run_times": {"relaxation_and_ground_state": ["The learned potential PET-OMat, first guess at the structure, which DFT may not use (75 atoms): 41 s on 4 vCPUs (AMD EPYC).", "r²SCAN+rVV10 single point, 21 runs: from 7 s (75 atoms, 12 k-points, light settings) to 2.2 min (75 atoms, 72 k-points, spin-polarised) on 16 vCPUs (AMD EPYC), summing to 12 min.", "r²SCAN+rVV10 relaxation, 11 runs (spin-polarised): from 15 s (75 atoms, 12 k-points, 2 steps) to 5.5 min (150 atoms, 8 k-points, 28 steps) on 16 vCPUs, summing to 22 min.", "r²SCAN+rVV10 single point with band energies, 2 runs (75 atoms, 72 k-points, spin-polarised): 2.0 min (bands at 14 k-points) and 3.0 min (bands at 79 k-points) on 16 vCPUs (AMD EPYC).", "Together these used 10 vCPU-hours."]}}